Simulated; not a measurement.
{"formula": "SrScO(AsO4)", "space_group": "C2/c", "property": "band gap", "method": {"name": "HSE06, without phonons or spin–orbit coupling, but for the values that name the coupling", "program": "dft"}, "structure": {"cell": {"a": 6.966, "b": 9.352, "c": 7.308, "beta": 112.55}, "sites": [["Sr", "4e", 0, 0.3272, 0.25], ["Sc", "4a", 0, 0, 0], ["As", "4e", 0, 0.6804, 0.25], ["O", "4e", 0, 0.0761, 0.25], ["O", "8f", 0.1046, 0.2159, 0.6214], ["O", "8f", 0.1743, 0.4285, 0.9176]], "relaxed_in": "r²SCAN", "starting_structure": "a calculated one from the Alexandria database"}, "values": {"band_gap_eV": 4.76, "gap_type": "direct", "valence_top_at": "Γ", "conduction_bottom_at": "Γ", "least_direct_gap_eV": 4.76, "band_gap_with_spin_orbit_eV": 4.76}, "ground_state": {"method": "r²SCAN", "program": "dft", "energy_above_hull_meV_per_atom": 30, "band_gap_eV": 3.57, "magnetic_order": "none"}, "notes_on_the_results": {"notes": ["Spin–orbit coupling doesn't change the gap in r²SCAN on this structure, and so is taken not to change HSE06's."], "on_the_method": {"known_error": "In our tests on crystals other than halides to which it gave 4 to 6 eV, HSE06 missed 14 measured band gaps by 0.4 eV on average, nearly always too narrow, and 28 edges of absorption by as much, either way."}}, "run_times": {"this_property": ["HSE06 single point with band energies (16 atoms, 24 k-points, bands at 3 k-points): 21 s on 16 vCPUs (AMD EPYC).", "r²SCAN+SOC single point with band energies (16 atoms, 45 k-points, with a search for the band edges over many further k-points): 18 s on 16 vCPUs (AMD EPYC).", "Together these used 10 vCPU-minutes.", "Of these, the runs added for a study of the band edges with spin–orbit coupling (methods run: r²SCAN+SOC) used 4.8 vCPU-minutes.", "A calculation may also rest on runs that weren't added for it."]}}